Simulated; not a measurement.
{"formula": "YVO4", "space_group": "Cmcm", "property": "band gap under pressure", "method": {"name": "r²SCAN, from cells of slightly less and more volume with the shape and atoms relaxed, at 0 K", "program": "dft", "known_error": "In our tests of r²SCAN on nine mostly stiff crystals without moments, the gap's dE/d ln V was on average 1.0 eV from the measured one and its dE/dP 7 meV per GPa, though a soft crystal's error per GPa can be many times that."}, "notes": ["The remaining notes are on the crystal's structure and ground state.", "In our tests on thirteen oxides of pentavalent V, the gap in r²SCAN was from 13% narrower than the measured one to 30% wider, and more often wider."], "caution": "Some of these results are doubtful; see the notes after them.", "values": {"gap_slope_with_pressure_meV_per_GPa": -0.8, "gap_slope_with_log_volume_eV": 0.05, "least_direct_gap_slope_with_log_volume_eV": -0.29, "hydrostatic_bulk_modulus_GPa": 63.4}, "measured": ["Measured on YVO4 (I41/amd): bulk modulus 138 GPa.", "Measured on YVO4 (I41/amd): bulk modulus 130 GPa (powder, high-pressure X-ray diffraction in nitrogen).", "Measured on YVO4 (I41/amd): pressure slope of the gap 18.7 meV/GPa (by optical absorption, on a single crystal)."], "structure": {"cell": {"a": 5.781, "b": 8.639, "c": 7.165}, "sites": [["Y", "4a", 0, 0, 0], ["V", "4c", 0, 0.3648, 0.25], ["O", "8f", 0, 0.2555, 0.0582], ["O", "8g", 0.2452, 0.9757, 0.25]], "relaxed_in": "r²SCAN", "starting_structure": "a calculated one from the Open Quantum Materials Database"}, "ground_state": {"method": "r²SCAN", "program": "dft", "energy_above_hull_meV_per_atom": 97, "band_gap_eV": 3.7, "magnetic_order": "none"}, "notes_on_the_results": {"notes": ["With 2% less and more volume (steps of 0.02 in ln V), and the shape and atoms relaxed, the pressure changes by +1.26 and −1.27 GPa, which is a bulk modulus of 63.4 GPa. Each 1% of volume changes a by 0.09%, b by 0.72% and c by 0.19%.", "The r²SCAN gap changes by −4 meV when squeezed and by −2 meV when stretched, so dE/d ln V is 0.05 eV and dE/dP is −0.8 meV per GPa. The two sides differ, so that slope is rough.", "The least direct gap changes by +5 meV when squeezed and by −7 meV when stretched, so its dE/d ln V is −0.29 eV and its dE/dP is 4.6 meV per GPa.", "A slope of under 1 eV in the volume is within the method's error, so even its sign is unsure.", "The remaining notes are on the crystal's structure and ground state.", "The crystal lies 97 meV per atom above another structure of this formula, a measured one (COD 9009764) in space group I4_1/amd."]}, "run_times": {"this_property": ["r²SCAN relaxation in a fixed cell, 8 runs (12 atoms, 240 k-points): from 6 s (1 step) to 12 s (5 steps) on 16 vCPUs (AMD EPYC), summing to 77 s.", "r²SCAN single point with band energies, 3 runs (12 atoms, 48 k-points, bands at 45 k-points): 11 to 12 s each on 4 vCPUs (AMD EPYC), summing to 35 s.", "Together these used 23 vCPU-minutes."]}}